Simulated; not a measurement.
{"formula": "Ti2VPd9", "space_group": "P4/mmm", "property": "electric field gradients and quadrupole couplings", "method": {"name": "r²SCAN", "program": "our DFT code", "known_error": "In our tests on 74 crystals, none a known magnet or with a U, 83 quadrupole couplings lay typically 10% from the measured ones, but small ones can be far off, and in four salts with nearly degenerate d orbitals Fe's Mössbauer splittings were mostly 1.6 to 3 times too large."}, "notes": ["The gradients are for atoms at rest. Vzz is the tensor's principal value of largest size. A coupling is the size of eQVzz/h, for the isotope's tabulated quadrupole moment Q (Stone, IAEA, INDC(NDS)-0833, 2021). A site's number counts its element's sites in the structure's order.", "The gradients are those of the magnetic state, whose order, uneven filling of the orbitals or slight distortion can give a site a gradient or an asymmetry that the structure's symmetry forbids. Where it makes a site's atoms differ, the largest is given. An NQR line leaves out the hyperfine field of that order, which would split it.", "The remaining notes are on the crystal's structure and ground state.", "r²SCAN can give a metal moments that are too large, or that the real one lacks, and can choose the wrong order."], "caution": "Some of these results are doubtful; see the notes after them.", "structure": {"cell": {"a": 3.892, "c": 11.674}, "sites": [["Ti", "2g", 0, 0, 0.3314], ["V", "1a", 0, 0, 0], ["Pd", "1c", 0.5, 0.5, 0], ["Pd", "2e", 0, 0.5, 0.5], ["Pd", "2h", 0.5, 0.5, 0.3341], ["Pd", "4i", 0, 0.5, 0.1684]], "relaxed_in": "r²SCAN", "starting_structure": "a calculated one from the Alexandria database"}, "values": {"sites": {"Ti": {"Vzz_1e21_V_per_m2": -0.12, "asymmetry": 0.0, "isotope": "49Ti", "quadrupole_coupling_size_MHz": 0.73, "highest_NQR_line_MHz": 0.157}, "V": {"Vzz_1e21_V_per_m2": 0.81, "asymmetry": 0.0, "Vzz_axis": "along c", "isotope": "51V", "quadrupole_coupling_size_MHz": 1.02, "highest_NQR_line_MHz": 0.219}, "Pd1": {"Vzz_1e21_V_per_m2": -5.13, "asymmetry": 0.0, "isotope": "105Pd", "quadrupole_coupling_size_MHz": 81.9, "highest_NQR_line_MHz": 24.6}, "Pd2": {"Vzz_1e21_V_per_m2": -7.84, "asymmetry": 0.04, "isotope": "105Pd", "quadrupole_coupling_size_MHz": 125, "highest_NQR_line_MHz": 37.5}, "Pd3": {"Vzz_1e21_V_per_m2": -8.19, "asymmetry": 0.0, "isotope": "105Pd", "quadrupole_coupling_size_MHz": 131, "highest_NQR_line_MHz": 39.2}, "Pd4": {"Vzz_1e21_V_per_m2": -7.1, "asymmetry": 0.05, "isotope": "105Pd", "quadrupole_coupling_size_MHz": 113, "highest_NQR_line_MHz": 34.0}}}, "ground_state": {"method": "r²SCAN", "program": "our DFT code", "energy_above_hull_meV_per_atom": 0, "magnetic_order": "antiferromagnetic", "kind_of_order_is_decided_in_this_method": false}, "notes_on_the_results": {"notes": ["By Löwdin's projections, V's d orbitals hold 3.64 electrons, and dxy + dx²−y² − (dxz + dyz)/2 − dz² is +0.06, with z along the axis of Vzz. These counts move charge from anions to cations, so they compare only between sites with like neighbours, and to about 0.03 electron. A positive imbalance makes Vzz more positive, but uneven p orbitals, which aren't counted, often outweigh it.", "The gradient at Pd1, Pd2, Pd3 and Pd4 is what is left of large parts that cancel. In our repeats of gradients over 0.3 × 10²¹ V/m² that passed our other checks, our DFT code's and VASP's sizes differed by over a quarter at 3 of 36 sites of Pd and 12 of 55 of Pt.", "At Ti, Pd1, Pd2, Pd3 and Pd4, a coarser mesh of k-points may change the gradient by up to a quarter, or by 0.04 × 10²¹ V/m² where it is small.", "The remaining notes are on the crystal's structure and ground state.", "The magnetic order is undecided, since the lowest states are too close to rank with confidence."]}, "run_times": {"this_property": ["Our DFT code, r²SCAN single point with electric field gradients, 2 runs (24 atoms, spin-polarised): 87 s (324 k-points) and 2.2 min (512 k-points) on 16 vCPUs (Intel Xeon).", "Our DFT code, r²SCAN single point (24 atoms, 324 k-points, spin-polarised): 1.7 min on 16 vCPUs (Intel Xeon).", "Together these used 86 vCPU-minutes."]}}